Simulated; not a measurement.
{"formula": "Y2FeRh2Ir2B4", "space_group": "Fmmm", "property": "plasma frequency and Fermi velocity", "method": {"name": "r²SCAN", "program": "The DFT code and BoltzTraP2 26.3.1", "known_error": "In our tests on 28 metals, its plasma frequencies missed the measured ones by 13% in the median and were mostly too high, most of all in the magnets Fe and FeSn, at 1.7 and 2.6 times the measured."}, "notes": ["BoltzTraP2 interpolated the bands from 251 irreducible k-points. The sums over the Fermi surface are at 300 K, without spin–orbit coupling. The plasma frequency is Drude's, unscreened. All electrons are taken to have one mean free path λ, which isn't calculated. Correlations that make electrons heavier are left out.", "The remaining notes are on the crystal's structure and ground state.", "r²SCAN puts the magnetic metals Cr, Fe and Co too low in energy beside many of their compounds, so one that has been made can seem unstable, most of all where that element is among its competing phases."], "values": {"plasma_frequency_eV": 2.83, "rms_fermi_velocity_1e5_m_per_s": 4.9, "resistivity_times_mean_free_path_1e-16_ohm_m2": 30.9, "lowest_plasma_frequency_eV": 2.66, "highest_plasma_frequency_eV": 2.91, "resistivity_times_mean_free_path_along_best_axis_1e-16_ohm_m2": 28.7, "resistivity_times_mean_free_path_along_worst_axis_1e-16_ohm_m2": 32.9}, "structure": {"cell": {"a": 5.431, "b": 9.349, "c": 11.288}, "sites": [["Y", "8i", 0, 0, 0.3614], ["Fe", "4a", 0, 0, 0], ["Rh", "8f", 0.25, 0.25, 0.25], ["Ir", "8e", 0.25, 0.25, 0], ["B", "16m", 0, 0.1488, 0.1289]], "relaxed_in": "r²SCAN", "starting_structure": "a calculated one from the Open Quantum Materials Database"}, "ground_state": {"method": "r²SCAN", "program": "dft", "energy_above_hull_meV_per_atom": 63, "magnetic_order": "none"}, "notes_on_the_results": {"notes": ["The plasma frequency is 2.91 eV along c, 2.90 along b and 2.66 along a, with a root mean square of 2.83. On their own k-mesh, these sums have 0.17 states per eV and atom at the Fermi level.", "The resistivity times λ is 28.7 × 10⁻¹⁶ Ω m² along b, 31.6 along c and 32.9 along a, with a harmonic mean of 30.9."]}, "run_times": {"this_property": ["r²SCAN single point with band energies, 3 runs (11 atoms, 360 k-points): from 9 s (bands at 96 k-points) to 11 s (bands at 251 k-points) on 16 vCPUs (AMD EPYC), summing to 29 s.", "BoltzTraP2, band interpolation and Boltzmann transport, 2 runs (11 atoms, 4 bands): 4 s (96 irreducible k-points) and 6 s (251 irreducible k-points) on 4 vCPUs (Intel Xeon).", "Together these used 8.4 vCPU-minutes."]}}